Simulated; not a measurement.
{"formula": "HfTi4Fe5", "space_group": "P4/mmm", "property": "plasma frequency and Fermi velocity", "method": {"name": "r²SCAN", "program": "The DFT code and BoltzTraP2 26.3.1", "known_error": "In our tests on 28 metals, its plasma frequencies missed the measured ones by 13% in the median and were mostly too high, most of all in the magnets Fe and FeSn, at 1.7 and 2.6 times the measured."}, "notes": ["BoltzTraP2 interpolated the bands from 2530 irreducible k-points. The sums over the Fermi surface are at 300 K, without spin–orbit coupling. The plasma frequency is Drude's, unscreened. All electrons are taken to have one mean free path λ, which isn't calculated. Correlations that make electrons heavier are left out.", "The remaining notes are on the crystal's structure and ground state.", "r²SCAN puts the magnetic metals Cr, Fe and Co too low in energy beside many of their compounds, so one that has been made can seem unstable, most of all where that element is among its competing phases."], "structure": {"cell": {"a": 2.977, "c": 14.894}, "sites": [["Hf", "1a", 0, 0, 0], ["Ti", "2g", 0, 0, 0.2057], ["Ti", "2g", 0, 0, 0.402], ["Fe", "1d", 0.5, 0.5, 0.5], ["Fe", "2h", 0.5, 0.5, 0.1092], ["Fe", "2h", 0.5, 0.5, 0.3042]], "relaxed_in": "r²SCAN", "starting_structure": "a calculated one from the Alexandria database"}, "values": {"plasma_frequency_eV": 3.35, "rms_fermi_velocity_1e5_m_per_s": 5.55, "resistivity_times_mean_free_path_1e-16_ohm_m2": 25.2, "lowest_plasma_frequency_eV": 3.25, "highest_plasma_frequency_eV": 3.4, "resistivity_times_mean_free_path_along_best_axis_1e-16_ohm_m2": 24.7, "resistivity_times_mean_free_path_along_worst_axis_1e-16_ohm_m2": 26.1}, "ground_state": {"method": "r²SCAN", "program": "dft", "energy_above_hull_meV_per_atom": 37, "magnetic_order": "none"}, "notes_on_the_results": {"notes": ["The plasma frequency is 3.40 eV in the ab plane and 3.25 along c, with a root mean square of 3.35. On their own k-mesh, these sums have 0.18 states per eV and atom at the Fermi level.", "The resistivity times λ is 24.7 × 10⁻¹⁶ Ω m² in the ab plane and 26.1 along c, with a harmonic mean of 25.2."]}, "run_times": {"this_property": ["r²SCAN single point with band energies (10 atoms, 507 k-points, bands at 77 k-points): 20 s on 4 vCPUs (AMD EPYC).", "r²SCAN single point with band energies, 10 runs (10 atoms, 507 k-points): from 11 s (bands at 156 k-points) to 20 s (bands at 843 k-points) on 16 vCPUs (AMD EPYC), summing to 2.8 min.", "BoltzTraP2, band interpolation and Boltzmann transport, 5 runs (10 atoms): from 4 s (10 bands, 77 irreducible k-points) to 59 s (10 bands, 2,530 irreducible k-points) on 4 vCPUs (AMD EPYC), summing to 83 s.", "Together these used 52 vCPU-minutes."]}}